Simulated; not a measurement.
{"series": "Films of TiN(001) between two crystals of MoSi2(110)", "what_changes": "the film's thickness", "about": "These values are gathered from the members' own records, and the series may have further members that aren't given here. A pair of members is compared in the methods that have both. The methods disagree on it if two put it in opposite orders, each by more than any stated margin, and it's otherwise too close to tell if one is within that margin. Signs are counted likewise. A percentage is null where the mean size is within the margin. Agreement between methods doesn't show that they're right.", "quantities": [{"quantity": "the specific resistance at 300 K, in fΩ m²", "methods_and_checks": ["Landauer transmission at zero bias between perfect leads, by plane-wave DFT, with every method on one structure. The value is 1/G − (1/G₁ + 1/G₂)/2, where G₁ and G₂ are the ballistic conductances of the two leads alone. This method missed its lab check. On sharp joins of 27 pairs of elemental metals, the main method differed from the resistances measured in cold, mostly sputtered multilayers by a factor of 1.8 on average, with 16 too high, and several off by over threefold. A magnet counted by a quarter of the sum of its two spins' resistances. Without the 4 pairs that mix most in those samples the mean factor was 1.6. Where two pairs' measurements differ by over 75%, it ordered them rightly 83% of the time. Through a layer of h-BN it was many orders of magnitude under the one measurement, whose transferred sheet may not have been in clean contact. We found no usable measurement for a conducting liner, a residue or a compound's join."], "members": [{"member": "1 atomic plane of TiN(001)", "note": "6:12:6 cells of MoSi2:TiN:MoSi2, with their closest rows of metal or Si atoms 3° apart and strains of up to 2.5%. The TiN is buckled or distorted, with its atoms 0.4 Å from its crystal's sites on average, and up to 0.8 Å. In r²SCAN, PBEsol and LAK: a crystal has few channels. Other forms, in r²SCAN: 12.1 (0.01 J/m² higher).", "r²SCAN": 15.1, "PBEsol": 13.5, "LAK": 17.8}, {"member": "2 atomic planes of TiN(001)", "note": "6:12:6 cells of MoSi2:TiN:MoSi2, with their closest rows of metal or Si atoms 3° apart and strains of up to 2.5%. In r²SCAN, PBEsol and LAK: a crystal has few channels. ", "r²SCAN": 8.66, "PBEsol": 7.67, "LAK": 9.18}, {"member": "4 atomic planes of TiN(001)", "note": "6:12:6 cells of MoSi2:TiN:MoSi2, with their closest rows of metal or Si atoms 3° apart and strains of up to 2.5%. In r²SCAN, PBEsol and LAK: a crystal has few channels. ", "r²SCAN": 13.2, "PBEsol": 11.6, "LAK": 14.3}], "agreement": {"margin": 0.02, "all methods": {"on_each_member's_sign": {"agree": 3, "disagree": 0}, "on_each_pair's_order": {"agree": 3, "disagree": 0}}, "PBEsol against r²SCAN": {"on_each_member's_sign": {"agree": 3, "disagree": 0}, "on_each_pair's_order": {"agree": 3, "disagree": 0}, "mean_difference": -1.4, "mean_absolute_difference_as_percent_of_the_mean_size": 11.3, "mean_absolute_difference_in_changes_between_members_as_percent_of_their_mean_size": 9.5}, "LAK against r²SCAN": {"on_each_member's_sign": {"agree": 3, "disagree": 0}, "on_each_pair's_order": {"agree": 3, "disagree": 0}, "mean_difference": 1.44, "mean_absolute_difference_as_percent_of_the_mean_size": 11.7, "mean_absolute_difference_in_changes_between_members_as_percent_of_their_mean_size": 33.9}}}, {"quantity": "the work of adhesion (the least, where several interfaces were parted), in J/m²", "methods_and_checks": ["Plane-wave DFT, at 0 K, with the other methods as single points. Works of adhesion missed our lab check, on 12 similar pairs, nearly all with Cu. Clean cells at 0 K differed from the measurements, most of which were made hot, by 99% of their size on average (10 too high)."], "members": [{"member": "1 atomic plane of TiN(001)", "note": "6:12:6 cells of MoSi2:TiN:MoSi2, with their closest rows of metal or Si atoms 3° apart and strains of up to 2.5%. The TiN is buckled or distorted, with its atoms 0.4 Å from its crystal's sites on average, and up to 0.8 Å.", "r²SCAN": 1.82, "PBEsol": 2.16, "RPBE": 1.38}, {"member": "2 atomic planes of TiN(001)", "note": "6:12:6 cells of MoSi2:TiN:MoSi2, with their closest rows of metal or Si atoms 3° apart and strains of up to 2.5%.", "r²SCAN": 1.27, "PBEsol": 1.55, "RPBE": 0.87}, {"member": "4 atomic planes of TiN(001)", "note": "6:12:6 cells of MoSi2:TiN:MoSi2, with their closest rows of metal or Si atoms 3° apart and strains of up to 2.5%.", "r²SCAN": 1.27, "PBEsol": 1.46, "RPBE": 0.82}], "agreement": {"margin": 0.05, "all methods": {"on_each_member's_sign": {"agree": 3, "disagree": 0}, "on_each_pair's_order": {"agree": 2, "disagree": 0, "too_close_to_tell": 1}}, "PBEsol against r²SCAN": {"on_each_member's_sign": {"agree": 3, "disagree": 0}, "on_each_pair's_order": {"agree": 2, "disagree": 0, "too_close_to_tell": 1}, "mean_difference": 0.27, "mean_absolute_difference_as_percent_of_the_mean_size": 18.6, "mean_absolute_difference_in_changes_between_members_as_percent_of_their_mean_size": 27.3}, "RPBE against r²SCAN": {"on_each_member's_sign": {"agree": 3, "disagree": 0}, "on_each_pair's_order": {"agree": 2, "disagree": 0, "too_close_to_tell": 1}, "mean_difference": -0.43, "mean_absolute_difference_as_percent_of_the_mean_size": 29.6, "mean_absolute_difference_in_changes_between_members_as_percent_of_their_mean_size": 9.1}}}]}